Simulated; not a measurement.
{"formula": "Ba2Sr2As2O", "space_group": "I4/mmm", "property": "electronic permittivity and Born charges", "method": {"name": "HSE06 perturbation theory, with the ions held, on the structure from r²SCAN+rVV10", "program": "dft", "known_error": "In our tests of HSE06 on 19 crystals without moments, the electronic permittivity was typically 2% from the measured one, and at worst 35% too low."}, "notes": ["The indices and the reflectance, at normal incidence, hold well below the gap and above the vibrations, and the polarisability is by Clausius and Mossotti's relation. A single permittivity is a mean over directions, and the single index and the reflectance follow from the mean electronic permittivity. The principal indices are listed lowest first, and the birefringence is their spread.", "Tensors have x along a and y in the plane of a and b, and a Born tensor is that of the atom at its site's listed position, with a row for each direction of the field.", "The structure's stability wasn't tested in HSE06."], "caution": "Some of these results are doubtful; see the notes after them.", "structure": {"cell": {"a": 4.904, "c": 17.041}, "sites": [["Ba", "4e", 0, 0, 0.1717], ["Sr", "4c", 0, 0.5, 0], ["As", "4e", 0, 0, 0.3691], ["O", "2a", 0, 0, 0]], "relaxed_in": "r²SCAN+rVV10", "starting_structure": "a calculated one, made by putting other elements into a structure from the Materials Project or the Crystallography Open Database and relaxing it with the learned potential PET-OMat"}, "values": {"electronic_permittivity": 6.91, "refractive_index": 2.63, "principal_refractive_indices": [2.526, 2.679, 2.679], "birefringence": 0.152, "reflectance_below_the_gap": 0.201, "electronic_polarisability_Å3_per_formula_unit": 32.5, "electronic_permittivity_tensor": [[7.18, 0, 0], [0, 7.18, 0], [0, 0, 6.38]], "born_charges_e": [{"site": "Ba", "mean": 2.54, "tensor": [[2.6, 0, 0], [0, 2.6, 0], [0, 0, 2.43]]}, {"site": "Sr", "mean": 2.34, "tensor": [[2.68, 0, 0], [0, 2.16, 0], [0, 0, 2.2]]}, {"site": "As", "mean": -3.34, "tensor": [[-3.43, 0, 0], [0, -3.43, 0], [0, 0, -3.17]]}, {"site": "O", "mean": -3.08, "tensor": [[-3.16, 0, 0], [0, -3.16, 0], [0, 0, -2.92]]}]}, "ground_state": {"method": "r²SCAN+rVV10", "program": "dft", "energy_above_hull_meV_per_atom": 0, "magnetic_order": "none"}, "notes_on_the_results": {"notes": ["Where the gap without exact exchange is narrow or closed, as it is here, HSE06's electronic permittivity can be far off.", "The remaining notes are on the crystal's structure and ground state.", "At its size, the gap in r²SCAN+rVV10 is typically 20 to 40% too narrow, by our tests, and can be under half the real one."]}, "run_times": {"this_property": ["HSE06 single point (7 atoms, 75 k-points): 14 s on 16 vCPUs (AMD EPYC).", "HSE06 DFPT permittivity and Born charges with their ground state (7 atoms, 75 k-points, 144-point k-mesh for the field's response in a reduced basis, 3,168-point k-mesh for the sum of the electric susceptibility, 3×3×3 k-mesh for the exact exchange in that response): 16 min on 32 vCPUs (AMD EPYC).", "Together these used 8.6 vCPU-hours."]}}